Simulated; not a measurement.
{"formula": "TiPd6Al2", "space_group": "C2/m", "property": "Bader charges", "method": {"name": "r²SCAN, with Bader's analysis of the density", "program": "our DFT code", "known_error": "In our tests on over 100 crystals, our DFT code's and VASP's mean charges of an element differed by 0.01 e in the median, and by about 0.3 e at most, in perchlorates, where our DFT code's match a calculation with all the electrons."}, "notes": ["Sites are numbered by element in the order of the structure's list, and are given only where an element's atoms differ by 0.05 e or more.", "A Bader charge is not an oxidation state: in a salt it's usually smaller, and in an alloy it also counts how the atoms share the space.", "Our own script averages the atoms' charges, and gives any maximum of the density on a bond between two like atoms of a non-metal or metalloid to those atoms.", "Electrons between the atoms, as in an electride, count as an atom's unless the density has a maximum there."], "values": {"mean_charges_e": {"Ti": 1.54, "Pd": -0.83, "Al": 1.72}, "charges_of_unlike_sites_e": {"Pd1": -0.86, "Pd2": -0.62, "Pd3": -1.0}, "mean_basin_volumes_Å3": {"Ti": 9.4, "Pd": 18.2, "Al": 7.2}}, "structure": {"cell": {"a": 8.408, "b": 4.06, "c": 7.999, "beta": 103.2}, "sites": [["Ti", "2a", 0, 0, 0], ["Pd", "4i", 0.0086, 0, 0.3149], ["Pd", "4i", 0.3379, 0, 0.441], ["Pd", "4i", 0.3441, 0, 0.0924], ["Al", "4i", 0.309, 0, 0.7523]], "relaxed_in": "r²SCAN", "starting_structure": "a calculated one from the Alexandria database"}, "ground_state": {"method": "r²SCAN", "program": "our DFT code", "energy_above_hull_meV_per_atom": 76, "magnetic_order": "none"}, "run_times": {"this_property": ["Our DFT code, r²SCAN single point with Bader charges (9 atoms, 675 k-points): 17 s on 16 vCPUs (AMD EPYC)."]}}